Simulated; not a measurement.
{"formula": "RuIr3O8", "space_group": "Immm", "property": "barrier to an atom's migration", "of": {"atom": "O", "mechanism": "vacancy", "path": "the easiest"}, "method": {"name": "r²SCAN in a supercell, on paths from nudged elastic bands in the learned potential PET-OMat", "program": "The DFT code, with UPET 0.3.1 and ASE 3.30 for the paths"}, "notes": ["The barrier is the least energy, above the lowest form of one isolated vacancy, at which the hops that were found join into an endless path. The energy to make the vacancy, its binding to other defects, and zero-point motion are left out.", "The supercell has 48 atoms and repeats every 8.9 Å, with the crystal's lattice held. The vacancy is neutral, since the crystal comes out as a metal. If the real one has a gap, its vacancy may be charged, and have another barrier.", "The potential's own values and the size corrections come from structures that the learned potential PET-OMat relaxed and DFT didn't. The potential was trained on PBE.", "Each energy has its own size correction, for the strain between the defect and its periodic copies, which the potential finds in a cell of 288 atoms.", "An element's sites are numbered in the order in which the structure lists them.", "Fixed settings of the search for hops, unless a run says otherwise: BFGS relaxes the defect's forms to 0.015 eV/Å or for 150 steps, whichever comes first. A band starts with 5 to 9 images between its ends, and has springs of 1 eV/Å² and the improved tangent. FIRE moves it to 0.3 eV/Å or for 25 steps, and then, with its top image climbing and looser limits for the others, to 0.04 eV/Å or for 80 steps. A band that passes a resting place is split there. A top image that hasn't settled is then moved on its own, by BFGS. A hop is given up if its ends relax to other places, if over 0.12 eV/Å is left on its top image, or if an atom jumps over 2.2 Å between images. In a larger cell BFGS relaxes each form and saddle to 0.01 eV/Å or for 110 steps, with a saddle kept from moving along its band. Any band still running 120 minutes into the search is stopped, and so is any relaxation at 180 minutes.", "Fixed settings of DFT's correction of a hop: it takes up to 10 quasi-Newton steps, which start from the potential's force constants and move no atom over 0.2 Å. They end once the next is predicted to change the energy by under 0.02 eV, or 0.06 after the last that is allowed, and that change is added. A saddle whose first forces reach 0.15 eV/Å (rms) is also tested by a step off it, if any step is left.", "The values leave out spin–orbit coupling.", "The remaining notes are on the crystal's structure and ground state.", "Without a U, r²SCAN can turn an insulating oxide or halide with moments into a metal.", "The magnetic orders were compared without spin–orbit coupling, which is strong on Ru, and can change which is lowest.", "r²SCAN can give a metal moments that are too large, or that the real one lacks, and can choose the wrong order."], "caution": "Some of these results are doubtful; see the notes after them.", "structure": {"cell": {"a": 6.301, "b": 6.342, "c": 6.346}, "sites": [["Ru", "2a", 0, 0, 0], ["Ir", "2b", 0, 0.5, 0.5], ["Ir", "4f", 0.2509, 0.5, 0], ["O", "4i", 0, 0, 0.3077], ["O", "4j", 0.5, 0, 0.3081], ["O", "8n", 0.2493, 0.1918, 0]], "relaxed_in": "r²SCAN", "starting_structure": "an ordered model of a disordered alloy, made by putting other elements into a structure from the Materials Project or the Crystallography Open Database and relaxing it with the learned potential PET-OMat"}, "values": {"barrier_eV": 3.19, "path_crosses_the_crystal": "in all three directions", "hops_calculated_in_DFT": [{"between": "O3 and O1", "length_Å": 2.79, "saddle_above_the_lowest_form_eV": 3.14}, {"between": "O3 and O1", "length_Å": 2.79, "saddle_above_the_lowest_form_eV": 3.19}, {"between": "O2 and O3", "length_Å": 2.79, "saddle_above_the_lowest_form_eV": 3.21}, {"between": "O2 and O3", "length_Å": 2.79, "saddle_above_the_lowest_form_eV": 3.23}], "energy_above_the_lowest_form_eV": {"O2": 0.0, "O3": 0.11}, "neighbours_of_the_moving_atom": {"at_the_limiting_saddle": "1 Ru at 1.84 Å and 1 Ir at 2.14 Å", "nearest_other_atom_there": "O at 2.41 Å", "nearest_Ru_there_had_they_not_moved": "1.77 Å", "nearest_Ru_when_it_is_on_its_lattice_site": "1 at 1.95 Å"}, "size_correction_in_the_barrier_eV": 0.06, "by_the_learned_potential_alone": {"barrier_eV": 3.1, "energies_along_the_limiting_hop_without_size_correction_eV": [0.08, 0.94, 2.4, 3.05, 2.35, 0.83, 0.18], "limiting_hop_bows_by_Å": 0.4}}, "ground_state": {"method": "r²SCAN", "program": "dft", "energy_above_hull_meV_per_atom": 0, "magnetic_order": "ferromagnetic"}, "notes_on_the_results": {"notes": ["As the potential relaxes it, without DFT, the vacancy is lowest at O2. It is 0.10 eV higher at O3 and 0.21 eV higher at O1.", "The supercell's net moment is 1.2 μB with the vacancy at rest, and 1.2 at the saddle. Each was started from one pattern of spins, and other states of the spins or orbitals, which weren't searched, could shift the barrier.", "On the potential's vacancy and saddle, r²SCAN found forces of 0.23 eV/Å (rms). Relaxing them in r²SCAN moved atoms by up to 0.07 Å. That took 1 step for the vacancy and 1 step for the saddle.", "The potential's own barrier is rough, as any over 3 eV is, since a potential learns few cells that are so squeezed. To the potential this lattice is squeezed, with a mean pressure of 8.5 GPa, which can shift its own values. PET-OMat takes no spins as input, and learned mostly from parallel ones.", "In the supercell the potential has 3.05 eV for the saddle that limits its own easiest path, and on the same structures, with no atom moved, a second potential, MACE-MPA-0, has 2.24 eV.", "The search follows a limited number of forms and hops, and can miss a lower path. Of 18 candidate hops, 9 were followed to a saddle."]}, "run_times": {"this_property": ["The learned potential PET-OMat, relaxations and nudged elastic bands for a vacancy's hops (47 atoms, at least 9 paths, minima and saddles relaxed again with 287 atoms): 4.5 min on 16 vCPUs (Intel Xeon).", "The learned potential PET-OMat, finite-difference Hessian to precondition DFT's steps, 6 runs (47 atoms): 26 to 31 s each on 4 vCPUs (AMD EPYC), summing to 3.0 min.", "r²SCAN single point, 17 runs (47 atoms, 5×5×5 k-mesh, spin-polarised): 95 s to 6.7 min each on 16 vCPUs (AMD EPYC), summing to 74 min.", "Together these used 21 vCPU-hours."]}}